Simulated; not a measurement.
{"formula": "La4PtN2", "space_group": "Cmcm", "property": "plasma frequency and Fermi velocity", "method": {"name": "r²SCAN", "program": "The DFT code and BoltzTraP2 26.3.1", "known_error": "In our tests on 28 metals, its plasma frequencies missed the measured ones by 13% in the median and were mostly too high, most of all in the magnets Fe and FeSn, at 1.7 and 2.6 times the measured."}, "notes": ["BoltzTraP2 interpolated the bands from 2085 irreducible k-points. The sums over the Fermi surface are at 300 K, without spin–orbit coupling. The plasma frequency is Drude's, unscreened. All electrons are taken to have one mean free path λ, which isn't calculated. Correlations that make electrons heavier are left out.", "These are the figures of the magnetic order that is given, and can change much with that order."], "caution": "The crystal's structure or ground state is in some doubt; see the notes after the results.", "values": {"plasma_frequency_eV": 2.76, "rms_fermi_velocity_1e5_m_per_s": 3.11, "resistivity_times_mean_free_path_1e-16_ohm_m2": 21.5, "lowest_plasma_frequency_eV": 2.36, "highest_plasma_frequency_eV": 3.34, "resistivity_times_mean_free_path_along_best_axis_1e-16_ohm_m2": 15.9, "resistivity_times_mean_free_path_along_worst_axis_1e-16_ohm_m2": 26.9, "spin_polarisation_of_current_percent": 7}, "structure": {"cell": {"a": 3.83, "b": 12.618, "c": 13.251}, "sites": [["La", "4a", 0, 0, 0], ["La", "4c", 0, 0.4325, 0.25], ["La", "8f", 0, 0.2714, 0.6091], ["Pt", "4c", 0, 0.1061, 0.25], ["N", "8f", 0, 0.3651, 0.0557]], "relaxed_in": "r²SCAN", "starting_structure": "a calculated one from the Alexandria database"}, "ground_state": {"method": "r²SCAN", "program": "dft", "energy_above_hull_meV_per_atom": 87, "magnetic_order": "ferromagnetic", "kind_of_order_is_decided_in_this_method": false}, "notes_on_the_results": {"notes": ["The plasma frequency is 3.34 eV along c, 2.46 along b and 2.36 along a, with a root mean square of 2.76.", "The resistivity times λ is 15.9 × 10⁻¹⁶ Ω m² along c, 25.2 along b and 26.9 along a, with a harmonic mean of 21.5.", "The mean plasma frequency is 2.02 eV for the majority spin and 1.88 eV for the minority spin, which add in squares. In these sums the two spins have 0.37 and 0.32 states per eV and atom, with root-mean-square velocities of 3.10 and 3.13 × 10⁵ m/s. With one relaxation time, the current's spin polarisation is 7%, in favour of the majority spin.", "The remaining notes are on the crystal's structure and ground state.", "The magnetic order is undecided, since a rougher run with opposed spins, which are slight within the atomic spheres, ended near or below parallel spins and wasn't followed up. DFT often gives a metal weak moments that the real one lacks, so this one's may not be real."]}, "run_times": {"this_property": ["r²SCAN single point with band energies, 13 runs (14 atoms, 324 k-points, spin-polarised): from 47 s (bands at 54 k-points) to 2.1 min (bands at 521 k-points) on 16 vCPUs, summing to 21 min.", "BoltzTraP2, band interpolation and Boltzmann transport, 5 runs (14 atoms, 19 bands): from 4 s (54 irreducible k-points) to 26 s (2,085 irreducible k-points) on 4 vCPUs (Intel Xeon), summing to 47 s.", "Together these used 5.6 vCPU-hours."]}}